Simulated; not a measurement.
{"formula": "Ba2NiWO6", "space_group": "Fm-3m", "property": "relaxed structure and ground state", "method": {"name": "rVV10", "program": "VASP 6.6.1", "in_general": "The crystal is relaxed with density functional theory in VASP, a plane-wave PAW code, using rVV10, a nonlocal van der Waals functional, with spin. DFT starts from a learned potential's guess (PET-MAD or PET-OMat) where that lies near the starting structure, and from the starting structure too where the guess goes far. A few collinear magnetic orders are tried wherever a moment survives, and the relaxation keeps the starting symmetry unless such an order lowers it. All this is at 0 K, for perfectly ordered crystals, without zero-point energy, spin–orbit coupling or a Hubbard U. VASP gives the energies, forces and stresses, and our own optimiser moves the atoms and the cell, with the stress corrected for the finite cutoff.", "caveats": ["This functional's exchange is a GGA's, which makes a magnetic insulator's gap far too narrow, or closes it. In our test rev-vdW-DF2 gave NiCl₂ 1.0 eV, where HSE06 gave 4.2."]}, "notes": ["This functional's exchange is a GGA's, which makes a magnetic insulator's gap far too narrow, or closes it. In our test rev-vdW-DF2 gave NiCl₂ 1.0 eV, where HSE06 gave 4.2."], "values": {"volume_Å3_per_atom": 13.55, "density_g_per_cm3": 7.51, "formation_energy_eV_per_atom": -2.54, "band_gap_eV": 1.71, "least_direct_gap_eV": 1.74, "magnetic_order": "antiferromagnetic", "net_spin_moment_μB_per_formula_unit": 0.0, "largest_atomic_spin_moment_μB": 1.57}, "structure": {"cell": {"a": 8.153}, "sites": [["Ba", "8c", 0.25, 0.25, 0.25], ["Ni", "4a", 0, 0, 0], ["W", "4b", 0.5, 0.5, 0.5], ["O", "24e", 0.2601, 0, 0]], "relaxed_in": "rVV10", "starting_structure": "a measured one from the Crystallography Open Database", "before_relaxation": {"space_group": "Fm-3m", "cell": {"a": 8.064}, "sites": [["Ba", "8c", 0.25, 0.25, 0.25], ["Ni", "4a", 0, 0, 0], ["W", "4b", 0.5, 0.5, 0.5], ["O", "24e", 0.253, 0, 0]]}}, "measured": ["Measured at an unlisted temperature: a = 8.064 Å (Nomura and Kawakubo, Journal of the Physical Society of Japan 17, 1771, 1962; COD 1541639). The relaxed volume is 3.4% larger. In the measured cell, the relaxed fractional coordinates put every atom within 0.06 Å of its measured place."], "notes_on_the_results": {"notes": ["Relaxed Ba₂NiWO₆: space group Fm-3m, 10 atoms in the primitive cell, 13.55 Å³ per atom, 7.51 g/cm³", "Neighbours: Ba has 12 O at 2.88 Å [BaO₁₂ cuboctahedron]. Ni has 6 O at 2.12 Å [NiO₆ octahedron]. W has 6 O at 1.96 Å [WO₆ octahedron]. O has 1 W at 1.96 Å, 1 Ni at 2.12 Å (W–O–Ni 180°) and 4 Ba at 2.88 Å. The shortest Ba–Ni distance is 3.53 Å and Ba–W 3.53 Å.", "Formation energy: −2.540 eV per atom, from bcc Ba (space group Im-3m), ferromagnetic fcc Ni (space group Fm-3m), bcc W (space group Im-3m) and O₂ molecules.", "Magnetism: antiferromagnetic, with no net moment. Spins are opposed in half of the Ni–Ni pairs at 5.77 Å and in all at 8.15 Å. The spins form alternating (111) layers, 4.7 Å apart. The moments within atomic spheres, whose radii are about 0.4 of each atom's shortest bond and so grow with it, are Ni ±1.57, O ±0.04 μB.", "This is the lowest state found from four collinear starts. On the structure relaxed from parallel spins, rougher runs with fewer k-points give the states these energies in meV per Ni, by the share of Ni–Ni pairs that are opposed: this order (half at 5.77 Å), −41; parallel, 0; 2/3 at 5.77 Å, 0.0; no moments, +796. With each relaxed and with the full k-points, this state lies 42 meV per Ni below parallel spins. In the list, the state at +796 is a metal.", "Band gap (rVV10): 1.71 eV, indirect. The least direct gap is 1.74 eV. That is in the zone of the magnetic cell, which is twice as large as the crystal's primitive cell and folds its bands."]}, "run_times": {"this_calculation": ["VASP, rVV10 single point, 5 runs (10 atoms): from 37 s (3×3×3 k-mesh, light settings) to 2.3 min (5×5×5 k-mesh, spin-polarised) on 16 vCPUs, summing to 5.7 min.", "VASP, rVV10 single point, 3 runs (20 atoms, spin-polarised): from 4.2 min (32 k-points, light settings) to 12 min (108 k-points) on 32 vCPUs, summing to 23 min.", "The learned potential PET-OMat, finite-difference Hessian to precondition DFT's relaxation, 2 runs: 7 s (10 atoms) and 17 s (20 atoms) on 4 vCPUs (Intel Xeon).", "VASP, rVV10 relaxation (10 atoms, 4×4×4 k-mesh, spin-polarised, 3 steps): 3.6 min on 16 vCPUs (AMD EPYC).", "VASP, rVV10 relaxation (20 atoms, 25 k-points, spin-polarised, 3 steps): 12 min on 32 vCPUs (AMD EPYC).", "VASP, rVV10 single point with band energies (20 atoms, 108 k-points, bands at 114 k-points, spin-polarised): 23 min on 32 vCPUs (AMD EPYC).", "Together these used 34 vCPU-hours."]}}